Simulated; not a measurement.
{"material": "PdSi on Cd₂SeTe(110)", "family": "semiconductors under one contact", "design": {"semiconductor": "Cd2SeTe", "face": "(110)", "contact": "PdSi"}, "name": "PdSi on Cd₂SeTe(110)", "semiconductor": "Cd2SeTe", "semiconductor_face": "(110)", "contact": "PdSi", "contact_structure": "MnP type", "contact_space_group": "Pnma", "spin": "none, so any magnetic order is left out", "terminating_element": null, "segregated_element": null, "method": "Periodic cells of alternating semiconductor and contact, each with two interfaces and its own orientation of the contact, which takes the strain. The learned potential PET-MAD chose each cell's endings and arrangement. Our DFT code then relaxed all but the semiconductor's middle in r²SCAN (PAW, 480 eV). A barrier joins r²SCAN's Fermi level to the bulk's HSE06 band edges through the electrostatic potential in that middle, with spin–orbit coupling in the valence edge. It and the interface energy are means of the cell's two interfaces. The interface energy is against the bulk semiconductor and the strained contact, whose strain energy is the learned potential's, at the chemical potentials given, which are in the middle of any range that is left free, and against the pure element for any added atoms. That with no reservoir has each cell at the potentials that favour it least, of those that the two crystals allow with the difference between the two mixed elements held as given. A relaxation has settled once its forces are under 0.12 eV/Å and the next step promises under 0.03 eV, or once they are under 0.35 eV/Å and two steps have gained under 0.03 eV.", "check_against_measurements": {"summary": "The calculated electron barriers were compared with 84 published values, for cleanly laid metals and a few silicides on 16 semiconductors, and their difference between two semiconductors under one contact was 0.42 eV off (root mean square), or 0.38 eV without two partly finished cases. Diamond, SiC, GaN and ZnO were then set aside, as their barriers had been 0.6 to 1.2 eV off in separate checks of changing the contact, and on the other eleven it was 0.30 eV off, against 0.58 eV for predicting none, with barriers that were 0.16 eV too low on average, and nearly 0.4 eV on ZnS, ZnTe and CdTe. The difference between two contacts on one III–V crystal was worse than predicting none, and so was that between two nitrides or other such compounds on Si or Ge. On Ge, counting a later comparison, six of the seven contacts that were calculated under 0.35 eV measure 0.49 to 0.60. The ordered alloys, InAs, GaSb, AlSb, AlP, BP, BAs, BeTe, CdSe, the polar faces of CdS, compound contacts on any of these but Si and Ge, hole barriers, interface energies and the effect of changing the face are unchecked.", "properties": {"electron barrier": {"bar": "missed, with an error in a change of 0.42 eV, against a bar of 0.40 and 1.50 for predicting no change, once two partly finished cases are counted", "least_change_taken_as_resolved": "0.45 eV"}}, "failed": {"a barrier's change between two contacts on one III–V crystal": "an error in a change of 0.22 eV, against a bar of 0.40 and 0.17 for predicting no change", "a barrier's change between two nitrides or other such compounds on Si or Ge": "an error in a change of 0.36 eV, against a bar of 0.40 and 0.26 for predicting no change"}}, "notes": ["every interface is clean and at 0 K; the search lets the outer 3 to 4 Å of each crystal mix, which for a reactive metal can take up most or all of the contact, as that may be only 11 Å thick", "the search is short and can miss the lowest arrangement, and the barriers have no image lowering or band bending", "the k-mesh is shifted to leave out the zone's centre, so states at a band's very edge aren't sampled; a negative barrier means that the Fermi level lies in the band, and its size is rough", "VASP supplied the band edges' small steps from the k-mesh to the true extrema, and the spin–orbit shift", "the two mixed elements' chemical potentials differ as the energies of formation of CdSe and CdTe do, or as nearly as the contact allows", "Cd₂SeTe is an ordered crystal, which stands for the alloy with equal parts", "a parent compound's calculated gap is 0.2 to 0.4 eV too narrow, so this crystal's is probably narrower than the real alloy's"], "caution": "Some of these results are doubtful; see the notes after them.", "electron_barrier_eV": -0.11, "hole_barrier_eV": 1.2, "hse06_band_gap_eV": 1.1, "interface_energy_J_per_m2": 0.6, "interface_energy_with_no_reservoir_J_per_m2": 0.94, "values_are": "means over the cells", "cells_without_a_result": 0, "barrier_standard_error_eV": 0.2, "barrier_standard_error_is": "from these cells' scatter", "chemical_potentials_against_the_elements_eV": {"Cd": -0.55, "Se": -0.95, "Te": -0.55, "Pd": -0.51, "Si": -0.51}, "cells": [{"contact_face": "(100)", "contact_strains_percent": [3.2, -2.2], "area_angstrom2": 85.4, "formula": "Cd39Pd48Se18Si40Te21", "electron_barrier_eV": -0.31, "hole_barrier_eV": 1.4, "interface_energy_J_per_m2": 0.65, "k_mesh": [4, 2, 1], "largest_force_eV_per_angstrom": 0.098, "relaxation_settled": true, "thickest_mixed_layer_angstrom": 0.0, "contact_atoms": 88, "contact_atoms_over_3.6_angstrom_from_the_semiconductors": 64, "structure_from_the_learned_potential": {"lattice_angstrom": [[0.0, 6.324, 0.0], [-13.502, 0.0, 0.0], [3.867, -3.169, 44.683]], "species": ["Pd", "Pd", "Pd", "Pd", "Pd", "Pd", "Pd", "Pd", "Si", "Si", "Si", "Si", "Si", "Si", "Si", "Si", "Pd", "Pd", "Pd", "Pd", "Pd", "Pd", "Pd", "Pd", "Cd", "Cd", "Cd", "Te", "Te", "Te", "Cd", "Cd", "Se", "Se", "Se", "Cd", "Te", "Te", "Cd", "Te", "Cd", "Cd", "Se", "Cd", "Se", "Cd", "Se", "Cd", "Cd", "Te", "Cd", "Te", "Cd", "Te", "Se", "Cd", "Se", "Cd", "Se", "Cd", "Cd", "Te", "Cd", "Te", "Cd", "Te", "Se", "Cd", "Se", "Cd", "Se", "Cd", "Cd", "Te", "Cd", "Te", "Cd", "Te", "Se", "Cd", "Se", "Cd", "Se", "Cd", "Cd", "Cd", "Te", "Cd", "Te", "Te", "Cd", "Se", "Se", "Se", "Cd", "Cd", "Te", "Te", "Te", "Cd", "Cd", "Cd", "Pd", "Pd", "Pd", "Pd", "Pd", "Pd", "Pd", "Pd", "Si", "Si", "Si", "Si", "Si", "Si", "Si", "Si", "Pd", "Pd", "Pd", "Pd", "Pd", "Pd", "Pd", "Pd", "Si", "Si", "Si", "Si", "Si", "Si", "Si", "Si", "Pd", "Pd", "Pd", "Pd", "Pd", "Pd", "Pd", "Pd", "Si", "Si", "Si", "Si", "Si", "Si", "Si", "Si", "Pd", "Pd", "Pd", "Pd", "Pd", "Pd", "Pd", "Pd", "Si", "Si", "Si", "Si", "Si", "Si", "Si", "Si"], "cartesian_positions_angstrom": [[-5.635, 6.287, -18.233], [-12.355, 6.286, -18.23], [-2.244, 6.294, -18.221], [-8.996, 6.288, -18.194], [-0.542, 3.875, -18.157], [-3.939, 3.875, -18.156], [-7.304, 3.88, -18.15], [-10.68, 3.878, -18.148], [-3.931, 1.519, -17.17], [-0.555, 1.516, -17.168], [-7.33, 1.53, -17.166], [-10.657, 1.529, -17.164], [-2.24, 4.676, -16.354], [-8.991, 4.698, -16.316], [-12.354, 4.707, -16.285], [-5.629, 4.712, -16.286], [-12.382, 0.77, -15.628], [-5.603, 0.771, -15.629], [-2.246, 0.621, -15.562], [-8.991, 0.853, -15.535], [-0.567, 3.254, -15.417], [-3.916, 3.256, -15.416], [-7.293, 3.22, -15.409], [-10.684, 3.222, -15.406], [-0.348, 5.63, -13.819], [-4.149, 5.629, -13.816], [-9.014, 5.095, -13.661], [-2.242, 2.218, -13.482], [-6.968, 1.299, -13.43], [-11.029, 1.305, -13.427], [-6.627, 3.251, -11.333], [-11.376, 3.251, -11.323], [-13.505, 4.871, -11.275], [-4.498, 4.87, -11.274], [-9.001, 4.539, -11.135], [-2.25, 3.5, -10.912], [-11.235, 1.61, -9.032], [-6.762, 1.614, -9.035], [-8.995, 6.235, -9.023], [-2.247, 1.561, -8.955], [-4.55, 6.265, -8.936], [-13.446, 6.262, -8.934], [-9.004, 4.766, -6.771], [-11.23, 3.264, -6.741], [-4.512, 4.732, -6.755], [-6.776, 3.265, -6.741], [0.006, 4.731, -6.754], [-2.253, 3.284, -6.712], [-9.002, 6.213, -4.5], [-11.252, 1.58, -4.5], [-4.501, 6.213, -4.5], [-6.751, 1.58, -4.5], [0.0, 6.213, -4.5], [-2.25, 1.58, -4.5], [-9.002, 4.744, -2.25], [-11.252, 3.273, -2.25], [-4.501, 4.744, -2.25], [-6.751, 3.273, -2.25], [0.0, 4.744, -2.25], [-2.25, 3.273, -2.25], [-9.002, 6.213, 0.0], [-11.252, 1.58, 0.0], [-4.501, 6.213, 0.0], [-6.751, 1.58, 0.0], [0.0, 6.213, 0.0], [-2.25, 1.58, 0.0], [-9.002, 4.744, 2.25], [-11.252, 3.273, 2.25], [-4.501, 4.744, 2.25], [-6.751, 3.273, 2.25], [0.0, 4.744, 2.25], [-2.25, 3.273, 2.25], [-9.002, 6.213, 4.5], [-11.252, 1.58, 4.5], [-4.501, 6.213, 4.5], [-6.751, 1.58, 4.5], [0.0, 6.213, 4.5], [-2.25, 1.58, 4.5], [-9.019, 4.728, 6.75], [-11.287, 3.27, 6.74], [-4.499, 4.731, 6.754], [-6.758, 3.282, 6.716], [-0.014, 4.767, 6.77], [-2.237, 3.258, 6.75], [-9.065, 6.261, 8.93], [-4.454, 6.263, 8.934], [-6.762, 1.557, 8.955], [-0.021, 6.241, 9.02], [-11.278, 1.607, 9.023], [-2.254, 1.622, 9.052], [-6.766, 3.501, 10.904], [-0.019, 4.541, 11.127], [-9.02, 4.865, 11.264], [-4.522, 4.87, 11.273], [-11.151, 3.25, 11.31], [-2.389, 3.254, 11.363], [-11.509, 1.313, 13.414], [-2.072, 1.28, 13.433], [-6.816, 2.231, 13.481], [-13.471, 5.109, 13.649], [-4.902, 5.621, 13.813], [-8.702, 5.64, 13.81], [-11.861, 3.231, 15.399], [-1.756, 3.223, 15.404], [-8.493, 3.259, 15.411], [-5.129, 3.254, 15.416], [-0.058, 0.864, 15.527], [-6.798, 0.624, 15.552], [-10.174, 0.777, 15.624], [-3.456, 0.776, 15.624], [-10.198, 4.717, 16.28], [-3.421, 4.712, 16.283], [-0.059, 4.703, 16.302], [-6.81, 4.678, 16.341], [-1.726, 1.529, 17.16], [-11.9, 1.531, 17.162], [-8.497, 1.514, 17.162], [-5.123, 1.516, 17.171], [-11.88, 3.88, 18.142], [-1.743, 3.88, 18.143], [-8.504, 3.874, 18.149], [-5.119, 3.875, 18.152], [-0.064, 6.287, 18.184], [-6.816, 6.292, 18.212], [-10.204, 6.284, 18.223], [-3.422, 6.282, 18.225], [-3.432, 2.357, 19.137], [-6.813, 2.354, 19.129], [-10.192, 2.357, 19.136], [-0.061, 2.361, 19.136], [-1.748, 5.511, 19.97], [-5.122, 5.509, 19.971], [-8.503, 5.509, 19.97], [-11.875, 5.51, 19.968], [-1.747, 3.135, 20.934], [-5.127, 3.136, 20.937], [-8.498, 3.135, 20.936], [-11.878, 3.136, 20.933], [-3.435, 0.728, 20.963], [-6.811, 0.728, 20.959], [-10.188, 0.728, 20.961], [-0.059, 0.726, 20.951], [-3.439, 4.675, 21.914], [-6.813, 4.679, 21.913], [-10.187, 4.674, 21.914], [-0.061, 4.679, 21.912], [-1.749, 1.508, 22.763], [-5.126, 1.514, 22.766], [-8.503, 1.507, 22.763], [-11.877, 1.514, 22.764], [-1.749, 3.888, 23.711], [-5.125, 3.886, 23.723], [-8.498, 3.887, 23.713], [-11.877, 3.887, 23.716], [-3.442, 6.294, 23.742], [-6.811, 6.295, 23.743], [-10.194, 6.294, 23.74], [-0.059, 6.295, 23.739], [-3.438, 2.344, 24.708], [-6.814, 2.343, 24.71], [-10.187, 2.342, 24.708], [-0.066, 2.342, 24.708], [-1.754, 5.514, 25.539], [-5.125, 5.52, 25.542], [-8.496, 5.513, 25.54], [-11.876, 5.514, 25.551]]}, "structure_relaxed_in_r2scan": {"lattice_angstrom": [[0.0, 6.324, 0.0], [-13.502, 0.0, 0.0], [3.864, -3.164, 44.686]], "species": ["Pd", "Pd", "Pd", "Pd", "Pd", "Pd", "Pd", "Pd", "Si", "Si", "Si", "Si", "Si", "Si", "Si", "Si", "Pd", "Pd", "Pd", "Pd", "Pd", "Pd", "Pd", "Pd", "Cd", "Cd", "Cd", "Te", "Te", "Te", "Cd", "Cd", "Se", "Se", "Se", "Cd", "Te", "Te", "Cd", "Te", "Cd", "Cd", "Se", "Cd", "Se", "Cd", "Se", "Cd", "Cd", "Te", "Cd", "Te", "Cd", "Te", "Se", "Cd", "Se", "Cd", "Se", "Cd", "Cd", "Te", "Cd", "Te", "Cd", "Te", "Se", "Cd", "Se", "Cd", "Se", "Cd", "Cd", "Te", "Cd", "Te", "Cd", "Te", "Se", "Cd", "Se", "Cd", "Se", "Cd", "Cd", "Cd", "Te", "Cd", "Te", "Te", "Cd", "Se", "Se", "Se", "Cd", "Cd", "Te", "Te", "Te", "Cd", "Cd", "Cd", "Pd", "Pd", "Pd", "Pd", "Pd", "Pd", "Pd", "Pd", "Si", "Si", "Si", "Si", "Si", "Si", "Si", "Si", "Pd", "Pd", "Pd", "Pd", "Pd", "Pd", "Pd", "Pd", "Si", "Si", "Si", "Si", "Si", "Si", "Si", "Si", "Pd", "Pd", "Pd", "Pd", "Pd", "Pd", "Pd", "Pd", "Si", "Si", "Si", "Si", "Si", "Si", "Si", "Si", "Pd", "Pd", "Pd", "Pd", "Pd", "Pd", "Pd", "Pd", "Si", "Si", "Si", "Si", "Si", "Si", "Si", "Si"], "cartesian_positions_angstrom": [[-5.619, 6.288, -18.225], [-12.355, 6.291, -18.225], [-2.244, 6.282, -18.208], [-8.997, 6.307, -18.191], [-0.534, 3.842, -18.137], [-3.941, 3.829, -18.147], [-7.302, 3.857, -18.144], [-10.683, 3.851, -18.146], [-3.917, 1.484, -17.15], [-0.567, 1.489, -17.154], [-7.323, 1.516, -17.154], [-10.66, 1.512, -17.148], [-2.236, 4.67, -16.289], [-8.991, 4.712, -16.299], [-12.346, 4.702, -16.267], [-5.64, 4.702, -16.268], [-12.379, 0.745, -15.619], [-5.609, 0.746, -15.618], [-2.243, 0.626, -15.538], [-8.988, 0.822, -15.526], [-0.549, 3.226, -15.426], [-3.932, 3.229, -15.437], [-7.318, 3.226, -15.418], [-10.665, 3.226, -15.42], [-0.415, 5.573, -13.863], [-4.074, 5.571, -13.864], [-9.01, 5.107, -13.659], [-2.248, 2.243, -13.492], [-6.95, 1.356, -13.428], [-11.049, 1.368, -13.426], [-6.617, 3.265, -11.353], [-11.396, 3.264, -11.344], [-13.513, 4.884, -11.256], [-4.496, 4.883, -11.26], [-9.005, 4.549, -11.116], [-2.254, 3.507, -10.925], [-11.241, 1.622, -9.024], [-6.762, 1.625, -9.028], [-9.0, 6.246, -9.047], [-2.251, 1.562, -8.949], [-4.555, 6.257, -8.952], [-13.449, 6.256, -8.949], [-9.001, 4.779, -6.763], [-11.226, 3.28, -6.754], [-4.51, 4.74, -6.74], [-6.777, 3.279, -6.755], [0.008, 4.738, -6.739], [-2.252, 3.292, -6.73], [-9.002, 6.213, -4.5], [-11.252, 1.58, -4.5], [-4.501, 6.213, -4.5], [-6.751, 1.58, -4.5], [0.0, 6.213, -4.5], [-2.25, 1.58, -4.5], [-9.002, 4.744, -2.25], [-11.252, 3.273, -2.25], [-4.501, 4.744, -2.25], [-6.751, 3.273, -2.25], [0.0, 4.744, -2.25], [-2.25, 3.273, -2.25], [-9.002, 6.213, 0.0], [-11.252, 1.58, 0.0], [-4.501, 6.213, 0.0], [-6.751, 1.58, 0.0], [0.0, 6.213, 0.0], [-2.25, 1.58, 0.0], [-9.002, 4.744, 2.25], [-11.252, 3.273, 2.25], [-4.501, 4.744, 2.25], [-6.751, 3.273, 2.25], [0.0, 4.744, 2.25], [-2.25, 3.273, 2.25], [-9.002, 6.213, 4.5], [-11.252, 1.58, 4.5], [-4.501, 6.213, 4.5], [-6.751, 1.58, 4.5], [0.0, 6.213, 4.5], [-2.25, 1.58, 4.5], [-9.015, 4.736, 6.736], [-11.287, 3.285, 6.749], [-4.497, 4.74, 6.74], [-6.755, 3.292, 6.73], [-0.011, 4.78, 6.762], [-2.233, 3.275, 6.758], [-9.064, 6.258, 8.941], [-4.454, 6.256, 8.952], [-6.76, 1.561, 8.947], [-0.019, 6.249, 9.043], [-11.275, 1.618, 9.012], [-2.253, 1.631, 9.038], [-6.763, 3.508, 10.919], [-0.01, 4.55, 11.111], [-9.008, 4.886, 11.247], [-4.522, 4.882, 11.26], [-11.122, 3.266, 11.321], [-2.396, 3.269, 11.373], [-11.483, 1.384, 13.411], [-2.081, 1.34, 13.431], [-6.803, 2.248, 13.488], [-13.462, 5.114, 13.652], [-4.978, 5.565, 13.86], [-8.63, 5.576, 13.858], [-11.891, 3.228, 15.412], [-1.736, 3.224, 15.413], [-8.503, 3.227, 15.42], [-5.119, 3.227, 15.434], [-0.068, 0.823, 15.521], [-6.803, 0.628, 15.53], [-10.176, 0.746, 15.612], [-3.446, 0.746, 15.612], [-10.208, 4.702, 16.257], [-3.412, 4.702, 16.265], [-0.064, 4.712, 16.292], [-6.815, 4.671, 16.282], [-1.732, 1.516, 17.148], [-11.895, 1.512, 17.143], [-8.484, 1.488, 17.146], [-5.135, 1.484, 17.148], [-11.871, 3.85, 18.138], [-1.752, 3.857, 18.139], [-8.522, 3.841, 18.129], [-5.11, 3.83, 18.142], [-0.056, 6.307, 18.184], [-6.81, 6.281, 18.2], [-10.2, 6.291, 18.216], [-3.434, 6.288, 18.22], [-3.425, 2.364, 19.161], [-6.824, 2.368, 19.156], [-10.194, 2.363, 19.157], [-0.063, 2.374, 19.174], [-1.747, 5.516, 19.934], [-5.122, 5.517, 19.934], [-8.506, 5.514, 19.926], [-11.876, 5.518, 19.935], [-1.737, 3.147, 20.936], [-5.129, 3.158, 20.922], [-8.505, 3.155, 20.934], [-11.888, 3.15, 20.932], [-3.427, 0.708, 20.955], [-6.817, 0.71, 20.956], [-10.195, 0.706, 20.953], [-0.063, 0.7, 20.958], [-3.434, 4.655, 21.944], [-6.82, 4.66, 21.945], [-10.193, 4.656, 21.954], [-0.061, 4.657, 21.962], [-1.755, 1.493, 22.736], [-5.129, 1.495, 22.718], [-8.499, 1.493, 22.725], [-11.872, 1.498, 22.734], [-1.762, 3.87, 23.725], [-5.125, 3.861, 23.721], [-8.496, 3.868, 23.727], [-11.874, 3.871, 23.724], [-3.452, 6.31, 23.744], [-6.804, 6.312, 23.748], [-10.187, 6.317, 23.745], [-0.062, 6.32, 23.758], [-3.442, 2.353, 24.746], [-6.815, 2.355, 24.743], [-10.185, 2.352, 24.754], [-0.068, 2.354, 24.746], [-1.764, 5.524, 25.521], [-5.126, 5.535, 25.505], [-8.498, 5.524, 25.523], [-11.868, 5.528, 25.524]]}}, {"contact_face": "(110)", "contact_strains_percent": [3.2, 2.9], "area_angstrom2": 85.4, "formula": "Cd39Pd37Se18Si31Te21", "electron_barrier_eV": 0.1, "hole_barrier_eV": 1.0, "interface_energy_J_per_m2": 0.54, "rough_electron_barriers_at_the_semiconductors_upper_and_lower_faces_from_the_field_in_its_middle_eV": [-0.05, 0.24], "k_mesh": [4, 2, 1], "largest_force_eV_per_angstrom": 0.053, "relaxation_settled": true, "thickest_mixed_layer_angstrom": 0.1, "contact_atoms": 68, "contact_atoms_over_3.6_angstrom_from_the_semiconductors": 42, "structure_from_the_learned_potential": {"lattice_angstrom": [[0.0, 6.324, 0.0], [-13.502, 0.0, 0.0], [-6.839, -3.135, 41.272]], "species": ["Pd", "Pd", "Pd", "Pd", "Si", "Si", "Si", "Si", "Pd", "Pd", "Pd", "Pd", "Si", "Si", "Si", "Pd", "Pd", "Pd", "Cd", "Pd", "Te", "Cd", "Te", "Cd", "Te", "Se", "Cd", "Cd", "Se", "Se", "Cd", "Cd", "Te", "Te", "Te", "Cd", "Cd", "Se", "Cd", "Se", "Cd", "Se", "Cd", "Cd", "Te", "Cd", "Te", "Cd", "Te", "Se", "Cd", "Se", "Cd", "Se", "Cd", "Cd", "Te", "Cd", "Te", "Cd", "Te", "Se", "Cd", "Se", "Cd", "Se", "Cd", "Cd", "Te", "Cd", "Te", "Cd", "Te", "Se", "Cd", "Se", "Cd", "Se", "Cd", "Cd", "Te", "Cd", "Cd", "Te", "Te", "Se", "Cd", "Se", "Cd", "Se", "Cd", "Cd", "Te", "Cd", "Te", "Te", "Cd", "Pd", "Pd", "Pd", "Pd", "Pd", "Si", "Si", "Si", "Si", "Pd", "Pd", "Pd", "Pd", "Si", "Si", "Si", "Si", "Pd", "Pd", "Pd", "Pd", "Si", "Si", "Si", "Si", "Pd", "Pd", "Pd", "Pd", "Si", "Si", "Si", "Si", "Pd", "Pd", "Pd", "Pd", "Si", "Si", "Si", "Si", "Pd", "Pd", "Pd", "Pd", "Si", "Si", "Si", "Si"], "cartesian_positions_angstrom": [[-10.9, 0.006, -17.671], [-4.122, 0.032, -17.654], [-7.543, 3.131, -17.58], [-0.746, 3.173, -17.584], [-1.617, 0.819, -17.125], [-8.406, 0.807, -16.948], [-12.53, 1.618, -16.686], [-5.742, 1.661, -16.648], [-6.554, 5.666, -16.244], [-13.346, 5.638, -16.335], [-10.183, 2.435, -16.261], [-3.258, 2.444, -16.336], [-4.113, 4.759, -15.773], [-10.856, 4.852, -15.672], [-1.54, 4.032, -15.356], [-12.64, 3.324, -14.974], [-2.389, 6.224, -14.961], [-5.67, 3.215, -14.908], [-8.276, 3.92, -14.787], [-9.21, 0.122, -14.788], [-1.736, 2.105, -13.586], [-13.215, 5.902, -13.559], [-11.14, 1.582, -13.52], [-4.729, 5.993, -13.428], [-7.002, 1.4, -13.422], [-8.976, 4.892, -11.472], [-11.093, 3.36, -11.225], [-6.931, 3.254, -11.184], [-13.43, 4.782, -11.166], [-4.594, 4.697, -11.124], [-2.253, 3.46, -11.095], [-8.992, 6.111, -9.103], [-2.246, 1.574, -9.028], [-11.18, 1.598, -9.032], [-6.793, 1.563, -8.962], [-4.531, 6.253, -8.924], [-13.44, 6.29, -8.935], [-9.009, 4.759, -6.768], [-11.23, 3.256, -6.756], [-4.501, 4.724, -6.73], [-6.777, 3.278, -6.733], [0.012, 4.737, -6.749], [-2.24, 3.26, -6.754], [-9.002, 6.213, -4.5], [-11.252, 1.58, -4.5], [-4.501, 6.213, -4.5], [-6.751, 1.58, -4.5], [0.0, 6.213, -4.5], [-2.25, 1.58, -4.5], [-9.002, 4.744, -2.25], [-11.252, 3.273, -2.25], [-4.501, 4.744, -2.25], [-6.751, 3.273, -2.25], [0.0, 4.744, -2.25], [-2.25, 3.273, -2.25], [-9.002, 6.213, 0.0], [-11.252, 1.58, 0.0], [-4.501, 6.213, 0.0], [-6.751, 1.58, 0.0], [0.0, 6.213, 0.0], [-2.25, 1.58, 0.0], [-9.002, 4.744, 2.25], [-11.252, 3.273, 2.25], [-4.501, 4.744, 2.25], [-6.751, 3.273, 2.25], [0.0, 4.744, 2.25], [-2.25, 3.273, 2.25], [-9.002, 6.213, 4.5], [-11.252, 1.58, 4.5], [-4.501, 6.213, 4.5], [-6.751, 1.58, 4.5], [0.0, 6.213, 4.5], [-2.25, 1.58, 4.5], [-8.992, 4.76, 6.794], [-11.196, 3.216, 6.786], [-4.53, 4.716, 6.727], [-6.778, 3.226, 6.78], [0.049, 4.701, 6.693], [-2.246, 3.314, 6.7], [-13.416, 6.251, 8.849], [-2.229, 1.511, 8.86], [-4.517, 6.231, 8.92], [-8.996, 6.233, 9.037], [-6.75, 1.608, 9.108], [-11.206, 1.639, 9.136], [-0.008, 4.619, 10.988], [-2.286, 3.169, 11.084], [-4.468, 4.714, 11.149], [-6.755, 3.349, 11.312], [-8.966, 4.858, 11.385], [-11.179, 3.317, 11.436], [-0.151, 6.102, 13.096], [-2.272, 1.613, 13.402], [-4.169, 5.847, 13.515], [-11.18, 1.483, 13.749], [-7.024, 2.095, 13.893], [-8.876, 5.836, 13.926], [-11.974, 3.956, 14.262], [-9.25, 3.286, 15.337], [-6.161, 6.237, 15.338], [-2.549, 3.366, 15.398], [-12.671, 6.294, 15.585], [-0.31, 4.132, 15.716], [-6.903, 4.013, 15.749], [-4.314, 4.84, 16.072], [-10.931, 4.75, 16.245], [-5.139, 2.52, 16.745], [-11.891, 2.475, 16.785], [-8.617, 5.65, 16.736], [-1.88, 5.705, 16.788], [-2.743, 1.679, 17.058], [-9.457, 1.646, 17.102], [-6.821, 0.859, 17.512], [-0.131, 0.88, 17.575], [-0.971, 3.22, 18.0], [-7.708, 3.192, 17.991], [-4.373, 0.056, 18.024], [-11.074, 0.038, 18.105], [-5.172, 4.044, 18.557], [-11.979, 4.005, 18.585], [-2.584, 4.857, 18.964], [-9.321, 4.809, 18.968], [-3.445, 2.475, 19.439], [-10.206, 2.46, 19.434], [-0.08, 5.626, 19.506], [-6.834, 5.623, 19.446], [-0.961, 1.689, 19.956], [-7.688, 1.666, 19.918], [-5.072, 0.853, 20.345], [-11.854, 0.873, 20.371], [-5.939, 3.218, 20.845], [-12.706, 3.204, 20.908], [-2.567, 0.065, 20.906], [-9.326, 0.055, 20.851], [-3.428, 4.023, 21.369], [-10.197, 4.025, 21.348], [-0.855, 4.818, 21.814], [-7.583, 4.828, 21.757], [-1.703, 2.479, 22.334], [-8.445, 2.458, 22.235], [-11.848, 5.639, 22.266], [-5.071, 5.635, 22.284], [-12.767, 1.661, 22.845], [-5.963, 1.644, 22.73], [-3.323, 0.841, 23.232], [-10.106, 0.857, 23.125]]}, "structure_relaxed_in_r2scan": {"lattice_angstrom": [[0.0, 6.324, 0.0], [-13.502, 0.0, 0.0], [-6.797, -3.117, 41.304]], "species": ["Pd", "Pd", "Pd", "Pd", "Si", "Si", "Si", "Si", "Pd", "Pd", "Pd", "Pd", "Si", "Si", "Si", "Pd", "Pd", "Pd", "Cd", "Pd", "Te", "Cd", "Te", "Cd", "Te", "Se", "Cd", "Cd", "Se", "Se", "Cd", "Cd", "Te", "Te", "Te", "Cd", "Cd", "Se", "Cd", "Se", "Cd", "Se", "Cd", "Cd", "Te", "Cd", "Te", "Cd", "Te", "Se", "Cd", "Se", "Cd", "Se", "Cd", "Cd", "Te", "Cd", "Te", "Cd", "Te", "Se", "Cd", "Se", "Cd", "Se", "Cd", "Cd", "Te", "Cd", "Te", "Cd", "Te", "Se", "Cd", "Se", "Cd", "Se", "Cd", "Cd", "Te", "Cd", "Cd", "Te", "Te", "Se", "Cd", "Se", "Cd", "Se", "Cd", "Cd", "Te", "Cd", "Te", "Te", "Cd", "Pd", "Pd", "Pd", "Pd", "Pd", "Si", "Si", "Si", "Si", "Pd", "Pd", "Pd", "Pd", "Si", "Si", "Si", "Si", "Pd", "Pd", "Pd", "Pd", "Si", "Si", "Si", "Si", "Pd", "Pd", "Pd", "Pd", "Si", "Si", "Si", "Si", "Pd", "Pd", "Pd", "Pd", "Si", "Si", "Si", "Si", "Pd", "Pd", "Pd", "Pd", "Si", "Si", "Si", "Si"], "cartesian_positions_angstrom": [[-10.91, -0.033, -17.689], [-4.097, -0.009, -17.634], [-7.56, 3.101, -17.641], [-0.751, 3.148, -17.598], [-1.621, 0.791, -17.145], [-8.428, 0.809, -16.959], [-12.529, 1.598, -16.712], [-5.719, 1.658, -16.662], [-6.565, 5.692, -16.275], [-13.329, 5.65, -16.32], [-10.209, 2.428, -16.269], [-3.26, 2.464, -16.336], [-4.154, 4.759, -15.725], [-10.883, 4.854, -15.622], [-1.54, 4.048, -15.403], [-12.691, 3.293, -14.984], [-2.403, 6.222, -14.992], [-5.668, 3.173, -14.899], [-8.253, 3.914, -14.88], [-9.189, 0.115, -14.787], [-1.712, 2.129, -13.614], [-13.165, 5.887, -13.568], [-11.101, 1.62, -13.547], [-4.698, 6.009, -13.39], [-6.993, 1.388, -13.386], [-8.976, 4.911, -11.404], [-11.094, 3.378, -11.247], [-6.947, 3.253, -11.182], [-13.431, 4.792, -11.148], [-4.602, 4.682, -11.088], [-2.255, 3.462, -11.13], [-8.996, 6.12, -9.064], [-2.25, 1.582, -9.028], [-11.186, 1.612, -9.035], [-6.787, 1.566, -8.943], [-4.53, 6.244, -8.919], [-13.445, 6.293, -8.936], [-9.008, 4.754, -6.74], [-11.238, 3.266, -6.766], [-4.493, 4.727, -6.713], [-6.768, 3.293, -6.738], [0.01, 4.744, -6.74], [-2.237, 3.267, -6.766], [-9.002, 6.213, -4.5], [-11.252, 1.58, -4.5], [-4.501, 6.213, -4.5], [-6.751, 1.58, -4.5], [0.0, 6.213, -4.5], [-2.25, 1.58, -4.5], [-9.002, 4.744, -2.25], [-11.252, 3.273, -2.25], [-4.501, 4.744, -2.25], [-6.751, 3.273, -2.25], [0.0, 4.744, -2.25], [-2.25, 3.273, -2.25], [-9.002, 6.213, 0.0], [-11.252, 1.58, 0.0], [-4.501, 6.213, 0.0], [-6.751, 1.58, 0.0], [0.0, 6.213, 0.0], [-2.25, 1.58, 0.0], [-9.002, 4.744, 2.25], [-11.252, 3.273, 2.25], [-4.501, 4.744, 2.25], [-6.751, 3.273, 2.25], [0.0, 4.744, 2.25], [-2.25, 3.273, 2.25], [-9.002, 6.213, 4.5], [-11.252, 1.58, 4.5], [-4.501, 6.213, 4.5], [-6.751, 1.58, 4.5], [0.0, 6.213, 4.5], [-2.25, 1.58, 4.5], [-8.99, 4.764, 6.78], [-11.196, 3.232, 6.787], [-4.532, 4.721, 6.718], [-6.78, 3.237, 6.784], [0.047, 4.707, 6.69], [-2.249, 3.323, 6.708], [-13.421, 6.265, 8.844], [-2.235, 1.527, 8.863], [-4.519, 6.235, 8.913], [-8.995, 6.223, 9.042], [-6.751, 1.612, 9.1], [-11.205, 1.644, 9.121], [-0.038, 4.637, 10.959], [-2.312, 3.194, 11.095], [-4.486, 4.74, 11.13], [-6.76, 3.354, 11.327], [-8.974, 4.858, 11.361], [-11.209, 3.339, 11.445], [-0.123, 6.107, 13.098], [-2.279, 1.614, 13.387], [-4.184, 5.85, 13.515], [-11.225, 1.458, 13.687], [-7.022, 2.098, 13.896], [-8.889, 5.814, 13.939], [-11.964, 3.917, 14.286], [-9.24, 3.287, 15.323], [-6.154, 6.242, 15.366], [-2.55, 3.33, 15.397], [-12.672, 6.255, 15.609], [-0.34, 4.137, 15.718], [-6.935, 4.036, 15.748], [-4.311, 4.815, 16.005], [-10.901, 4.75, 16.242], [-5.17, 2.532, 16.716], [-11.901, 2.482, 16.759], [-8.632, 5.662, 16.749], [-1.9, 5.719, 16.774], [-2.775, 1.669, 17.063], [-9.487, 1.648, 17.107], [-6.848, 0.848, 17.528], [-0.14, 0.887, 17.572], [-0.979, 3.2, 18.0], [-7.696, 3.183, 18.003], [-4.414, 0.022, 17.959], [-11.082, 0.019, 18.114], [-5.214, 4.031, 18.544], [-11.999, 3.977, 18.599], [-2.567, 4.878, 18.952], [-9.313, 4.81, 18.965], [-3.449, 2.488, 19.415], [-10.183, 2.466, 19.465], [-0.09, 5.633, 19.517], [-6.818, 5.636, 19.498], [-0.977, 1.687, 19.967], [-7.708, 1.657, 19.93], [-5.016, 0.826, 20.318], [-11.815, 0.835, 20.359], [-5.924, 3.182, 20.837], [-12.682, 3.16, 20.919], [-2.555, 0.031, 20.936], [-9.336, 0.015, 20.87], [-3.452, 3.997, 21.38], [-10.215, 4.018, 21.383], [-0.809, 4.807, 21.811], [-7.538, 4.829, 21.768], [-1.683, 2.508, 22.324], [-8.439, 2.473, 22.195], [-11.831, 5.649, 22.294], [-5.063, 5.655, 22.275], [-12.756, 1.677, 22.892], [-5.953, 1.663, 22.752], [-3.275, 0.836, 23.259], [-10.053, 0.856, 23.145]]}}], "notes_on_the_results": {"notes": ["at electron barriers under 0.14 eV the Fermi level is inside r²SCAN's own conduction band, whose electrons may hold the barrier up", "the search could add or remove atoms at the chemical potentials given, as if from a reservoir, and the interface energy includes what that gained; had the two crystals been their only source, with pure elements left over or the alloy's proportions shifted, the same cells would give 0.94 J/m², or less if those elements reacted in turn"]}, "run_times": ["structure search with the learned potential PET-MAD, 3 runs (146 to 170 atoms): 1,131 to 1,254 s each on 16 vCPUs (AMD EPYC).", "r²SCAN relaxation in our DFT code, 2 runs (146 to 166 atoms): 313 to 348 s each on 16 vCPUs (AMD EPYC).", "r²SCAN single point in our DFT code (166 atoms): 421 s on 60 vCPUs (Intel Xeon).", "r²SCAN single point in our DFT code (146 atoms): 277 s on 16 vCPUs (AMD EPYC)."]}